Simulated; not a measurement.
{"material": "Hf0.5Zr0.5O2 with Ge on 3.12% of the cation sites and uncompensated vacancies on 3.12% of the O sites, stress-free", "series": ["Hf0.5Zr0.5O2 with 1 Ge on cation sites and n uncompensated anion vacancies, in a cell of 32 formula units, stress-free: the number n changes", "Fluorite oxides with 1 Ge on cation sites and 2 uncompensated anion vacancies, in a cell of 32 formula units, stress-free: the host changes", "Hf0.5Zr0.5O2 with n Ge on cation sites and 2 uncompensated anion vacancies, in a cell of 32 formula units, stress-free: the number n changes"], "method": "Plane-wave PAW DFT in our DFT code, with static nuclei, in a neutral periodic cell of 32 formula units, Zr16Hf15GeO62. Structures were searched with the learned potential PET-MAD, which also proposed the steps, and relaxed on r²SCAN+rVV10's forces at the k-point (¼, ¼, ¼). Values in r²SCAN, PBEsol and LDA are each relaxed again in that functional, on its own lattice, and HSE06's are single points on the r²SCAN+rVV10 structures. Energies, gaps and charges are taken on four k-points that include Γ, after a search for lower electronic states, which also tries spin in the main method, and in the others if the gap is narrow. A gap is between the last filled and the first empty level there, a defect's included. The smooth cutoff is centred at 570 eV, or 510 eV in HSE06. The cell's edges are free and its angles held, but for the monoclinic phase's own. The polar phase's long axis is a, its polar and spacer layers alternate along b, and its polar axis is c. Space groups are those of the pure oxides. Each phase was tested for a plateau by relaxing its atoms further, towards 0.001 eV/Å, and then its cell if they moved, and any fall of over 0.5 meV per formula unit was kept. The cations are in one fixed quasi-random arrangement. Coordinations are Hoppe's effective ones, with their weighted bond lengths. Uncompensated vacancies were put in one at a time, and r²SCAN+rVV10 tried each on every distinct site of each stress-free phase. The search for the tetragonal phase leans against forms in which Hf and Zr lose their eighth bond, and of two searches for a sevenfold phase, one that keeps it whole is preferred to one that half collapses. Two cells' levels are lined up by the mean electrostatic potential at their O atoms. There is no vibrational, surface or interface energy.", "known_errors": ["The checks against measurements give mean differences, for r²SCAN+rVV10 unless another method is named. Our marks were set beforehand. A value's is in brackets, and changes between compositions or stresses have to be within 50% of their size, with 80% going the right way.", "The polar phase's lattice constants, against measured ones of HfO2 with Ce, Y or Zr and of ZrO2: 0.6% off on 16 values (mark 1%). This met our marks.", "The HSE06 gap, against a film of Hf0.5Zr0.5O2: 6% too high on 1 value (mark 10%). This met our marks.", "The tetragonal phase's energy over the monoclinic's at 0 K, against the heats of that change in hot HfO2 and ZrO2: 28% too high on 2 values (mark 30%); the change is 98% off. This missed our marks.", "Whether the dopants with which one lab found a high remanent polarisation (Y, La, Sr, Ba, Nd, Sm and Er) favour polar over monoclinic HfO2, at 6.25%, more than those with a low one (Al, Ga, In, Mg, Co and Ni): 42 of 42 pairs go the right way. This met our marks. The order within either group wasn't tested.", "Which way HfO2's phases move with more Y, Sr, Ba, Mg or Ce, against experiment: 5 of 6 go the right way. This met our marks. The wrong one is Mg's.", "Other dopants weren't checked, nor the effects of vacancies or strain.", "VASP's r²SCAN+rVV10 differs by 6% on 23 energies (of 36 meV per formula unit on average).", "In undoped crystals, on 33 energies (of 47 meV per formula unit on average), the differences from the RPA are 6% for r²SCAN+rVV10, 33% for r²SCAN, 13% for PBEsol, 35% for LDA and 50% for HSE06.", "A doped cell's stress-free phases are searched twice, the second time harder. So a lower form may remain.", "Another quasi-random arrangement of the dopants changed 84 energies between phases by 24% on average, and 28 meV per formula unit at most."], "energy_over_the_polar_phase_meV_per_formula_unit": {"monoclinic (P2₁/c)": {"r²SCAN+rVV10": -39.0, "r²SCAN": -55.1, "PBEsol": -54.5, "LDA": -43.5, "HSE06": -65.9, "methods_agree_on_the_sign": "yes"}, "antipolar orthorhombic (Pbca)": {"r²SCAN+rVV10": -5.0, "r²SCAN": -0.6, "PBEsol": -3.1, "LDA": -7.1, "HSE06": 3.0, "methods_agree_on_the_sign": "no"}, "tetragonal (P4₂/nmc)": {"r²SCAN+rVV10": 25.3, "r²SCAN": 28.2, "PBEsol": 23.7, "LDA": 9.6, "HSE06": 28.7, "methods_agree_on_the_sign": "yes"}}, "lowest_of_these": {"r²SCAN+rVV10": "monoclinic", "r²SCAN": "monoclinic", "PBEsol": "monoclinic", "LDA": "monoclinic", "HSE06": "monoclinic"}, "changes": {"from": "Hf0.5Zr0.5O2 with Ge on 3.12% of the cation sites, stress-free", "the monoclinic (P2₁/c) phase's energy over the polar phase's, in meV per formula unit": {"r²SCAN+rVV10": -3.6, "r²SCAN": -3.3, "PBEsol": -1.4, "LDA": -2.0, "HSE06": -2.9, "methods_agree_on_the_sign": "too close to tell"}, "the antipolar orthorhombic (Pbca) phase's energy over the polar phase's, in meV per formula unit": {"r²SCAN+rVV10": -1.9, "r²SCAN": -3.3, "PBEsol": -1.2, "LDA": -1.6, "HSE06": -3.2, "methods_agree_on_the_sign": "too close to tell"}, "the tetragonal (P4₂/nmc) phase's energy over the polar phase's, in meV per formula unit": {"r²SCAN+rVV10": 3.5, "r²SCAN": 3.3, "PBEsol": 1.7, "LDA": 0.7, "HSE06": 6.2, "methods_agree_on_the_sign": "too close to tell"}, "the polar phase's gap, in eV": {"r²SCAN+rVV10": -2.18, "r²SCAN": -2.23, "PBEsol": -1.85, "LDA": -1.89, "HSE06": -2.78, "methods_agree_on_the_sign": "yes"}, "the polar phase's last filled and first empty levels, in eV": {"HSE06": [2.51, -0.27]}}, "phases": {"polar orthorhombic (Pca2₁)": {"search": "The last vacancy had 63 distinct sites, and r²SCAN+rVV10 refined 6.", "r²SCAN+rVV10": {"a_b_c_A": [5.259, 5.034, 5.074], "volume_per_cation_site_A3": 33.58, "by_element": {"Ge": {"coordination": 1.8, "bond_A": 2.028, "bader_charge_e": 0.36}, "Hf": {"coordination": 6.6, "bond_A": 2.126, "bader_charge_e": 2.72}, "Zr": {"coordination": 6.5, "bond_A": 2.138, "bader_charge_e": 2.67}, "O": {"coordination": 3.4, "bond_A": 2.13, "bader_charge_e": -1.35}}, "mean_anion_shifts_from_fluorite_A": {"tetragonal_along_a": 0.356, "polar_along_c": 0.262, "antipolar_along_c": 0.286}, "rms_shift_from_the_pure_phase_A": 0.14}, "r²SCAN": {"a_b_c_A": [5.275, 5.046, 5.09]}, "PBEsol": {"a_b_c_A": [5.249, 5.028, 5.067]}, "LDA": {"a_b_c_A": [5.204, 4.99, 5.023]}, "gap_eV": {"r²SCAN+rVV10": 2.22, "r²SCAN": 2.19, "PBEsol": 1.89, "LDA": 1.87, "HSE06": 2.76}, "lowest_sites_found": [{"what": "anion vacancy", "bonded_sites": ["Ge", "Hf", "Zr", "Zr"], "nearest_dopant_A": 2.1, "nearest_vacancy_A": 3.4}, {"what": "anion vacancy", "bonded_sites": ["Ge", "Hf", "Zr"], "nearest_dopant_A": 2.0, "nearest_vacancy_A": 3.4}]}, "monoclinic (P2₁/c)": {"search": "The last vacancy had 63 distinct sites, and r²SCAN+rVV10 refined 6.", "r²SCAN+rVV10": {"a_b_c_A": [5.304, 5.116, 5.187], "angles_deg": [90.0, 90.0, 99.3], "volume_per_cation_site_A3": 34.72, "by_element": {"Ge": {"coordination": 1.0, "bond_A": 1.907, "bader_charge_e": 0.25}, "Hf": {"coordination": 6.6, "bond_A": 2.122, "bader_charge_e": 2.71}, "Zr": {"coordination": 6.5, "bond_A": 2.135, "bader_charge_e": 2.67}, "O": {"coordination": 3.4, "bond_A": 2.129, "bader_charge_e": -1.35}}}, "r²SCAN": {"a_b_c_A": [5.329, 5.136, 5.19], "angles_deg": [90.0, 90.0, 99.5]}, "PBEsol": {"a_b_c_A": [5.301, 5.115, 5.179], "angles_deg": [90.0, 90.0, 99.7]}, "LDA": {"a_b_c_A": [5.25, 5.071, 5.143], "angles_deg": [90.0, 90.0, 99.7]}, "gap_eV": {"r²SCAN+rVV10": 2.08, "r²SCAN": 2.18, "PBEsol": 1.82, "LDA": 1.71, "HSE06": 2.75}, "last_filled_and_first_empty_levels'_shifts_from_the_polar_phase_eV": {"HSE06": [-0.32, -0.33]}, "lowest_sites_found": [{"what": "anion vacancy", "bonded_sites": ["Ge", "Hf", "Zr"], "nearest_dopant_A": 2.0, "nearest_vacancy_A": 2.8}, {"what": "anion vacancy", "bonded_sites": ["Ge", "Hf", "Zr"], "nearest_dopant_A": 2.1, "nearest_vacancy_A": 2.8}]}, "antipolar orthorhombic (Pbca)": {"search": "The last vacancy had 63 distinct sites, and r²SCAN+rVV10 refined 6.", "r²SCAN+rVV10": {"a_b_c_A": [5.244, 5.001, 5.076], "volume_per_cation_site_A3": 33.28, "by_element": {"Ge": {"coordination": 2.2, "bond_A": 2.028, "bader_charge_e": 0.45}, "Hf": {"coordination": 6.7, "bond_A": 2.128, "bader_charge_e": 2.72}, "Zr": {"coordination": 6.7, "bond_A": 2.147, "bader_charge_e": 2.67}, "O": {"coordination": 3.4, "bond_A": 2.135, "bader_charge_e": -1.35}}}, "r²SCAN": {"a_b_c_A": [5.255, 5.017, 5.091]}, "PBEsol": {"a_b_c_A": [5.235, 4.997, 5.07]}, "LDA": {"a_b_c_A": [5.194, 4.957, 5.027]}, "gap_eV": {"r²SCAN+rVV10": 1.6, "r²SCAN": 1.57, "PBEsol": 1.3, "LDA": 1.28, "HSE06": 2.16}, "last_filled_and_first_empty_levels'_shifts_from_the_polar_phase_eV": {"HSE06": [0.53, -0.07]}, "lowest_sites_found": [{"what": "anion vacancy", "bonded_sites": ["Ge", "Zr", "Zr"], "nearest_dopant_A": 2.2, "nearest_vacancy_A": 3.0}, {"what": "anion vacancy", "bonded_sites": ["Ge", "Hf", "Hf"], "nearest_dopant_A": 2.0, "nearest_vacancy_A": 3.0}]}, "tetragonal (P4₂/nmc)": {"search": "The last vacancy had 63 distinct sites, and r²SCAN+rVV10 refined 6.", "r²SCAN+rVV10": {"a_b_c_A": [5.189, 5.066, 5.063], "volume_per_cation_site_A3": 33.27, "by_element": {"Ge": {"coordination": 2.4, "bond_A": 2.089, "bader_charge_e": 0.42}, "Hf": {"coordination": 6.4, "bond_A": 2.127, "bader_charge_e": 2.73}, "Zr": {"coordination": 6.5, "bond_A": 2.148, "bader_charge_e": 2.68}, "O": {"coordination": 3.3, "bond_A": 2.139, "bader_charge_e": -1.36}}, "rms_shift_from_the_pure_phase_A": 0.16, "share_of_Hf_and_Zr_with_eight_bonds_of_those_that_vacancies_allow": 0.95}, "r²SCAN": {"a_b_c_A": [5.223, 5.082, 5.078]}, "PBEsol": {"a_b_c_A": [5.17, 5.06, 5.057]}, "LDA": {"a_b_c_A": [5.099, 5.021, 5.018]}, "gap_eV": {"r²SCAN+rVV10": 1.78, "r²SCAN": 1.84, "PBEsol": 1.49, "LDA": 1.35, "HSE06": 2.3}, "last_filled_and_first_empty_levels'_shifts_from_the_polar_phase_eV": {"HSE06": [0.83, 0.36]}, "lowest_sites_found": [{"what": "anion vacancy", "bonded_sites": ["Ge", "Hf", "Zr", "Zr"], "nearest_dopant_A": 2.1, "nearest_vacancy_A": 3.6}, {"what": "anion vacancy", "bonded_sites": ["Ge", "Hf", "Hf", "Zr"], "nearest_dopant_A": 2.1, "nearest_vacancy_A": 3.6}]}, "non-polar orthorhombic (Pbcn)": {"search": "The last vacancy had 63 distinct sites, and r²SCAN+rVV10 refined 6.", "not_found": "In r²SCAN+rVV10 it relaxed to a structure nearer to the polar phase. It ended 0.10 Å rms from the pure polar phase, with 0 atoms over 0.7 Å from its sites, and 6% of the way to another variant of it. That end lies at +30.4 meV per formula unit from the polar phase."}}, "r²SCAN+rVV10_structure_of_the_polar_phase": {"cell_A": [[10.518, 0.0, 0.0], [0.0, 10.067, 0.0], [0.0, 0.0, 10.148]], "fractional_positions": {"Ge": "0.9510 0.9709 0.0562", "Hf": "0.0211 0.0102 0.4934; 0.9879 0.2387 0.7500; 0.0205 0.5039 0.4999; 0.9875 0.7344 0.2556; 0.2683 0.2414 0.4991; 0.2706 0.7453 0.5002; 0.4847 0.2442 0.2493; 0.4862 0.2433 0.7475; 0.5135 0.5106 0.9972; 0.5188 0.5093 0.4998; 0.4841 0.7406 0.2500; 0.7389 0.0140 0.7461; 0.7652 0.2480 0.9907; 0.7717 0.2413 0.4959; 0.7567 0.7388 0.0035", "Zr": "0.9950 0.2417 0.2432; 0.0185 0.5149 0.9981; 0.9928 0.7417 0.7374; 0.2353 0.0129 0.2452; 0.2303 0.0131 0.7555; 0.2647 0.2404 0.9953; 0.2379 0.5109 0.2480; 0.2379 0.5083 0.7505; 0.2662 0.7495 0.9971; 0.5196 0.0114 0.9967; 0.5153 0.0114 0.5012; 0.4860 0.7450 0.7478; 0.7290 0.0095 0.2530; 0.7372 0.5020 0.2486; 0.7394 0.5100 0.7479; 0.7686 0.7426 0.5001", "O": "0.1382 0.1518 0.1276; 0.1213 0.1476 0.3749; 0.1325 0.1457 0.6186; 0.1318 0.1675 0.8635; 0.0669 0.4178 0.1814; 0.1865 0.4106 0.4305; 0.0686 0.4121 0.6803; 0.1887 0.4214 0.9373; 0.1331 0.6532 0.1262; 0.1186 0.6442 0.3771; 0.1381 0.6457 0.6229; 0.1148 0.6507 0.8730; 0.0606 0.9151 0.2005; 0.1880 0.9119 0.4304; 0.0676 0.9125 0.6741; 0.1903 0.9088 0.9225; 0.3900 0.1092 0.1229; 0.3682 0.1082 0.3728; 0.3859 0.1109 0.6234; 0.3736 0.1058 0.8733; 0.3206 0.3429 0.1823; 0.4364 0.3424 0.4285; 0.3193 0.3424 0.6775; 0.4351 0.3445 0.9244; 0.3871 0.6059 0.1250; 0.3688 0.6082 0.3751; 0.3876 0.6070 0.6230; 0.3682 0.6100 0.8737; 0.3187 0.8420 0.1802; 0.4382 0.8407 0.4287; 0.3208 0.8437 0.6762; 0.4423 0.8407 0.9308; 0.6433 0.1439 0.1219; 0.6176 0.1464 0.3738; 0.6372 0.1493 0.6227; 0.6164 0.1478 0.8727; 0.5714 0.4074 0.1740; 0.6853 0.4084 0.4269; 0.5702 0.4129 0.6790; 0.6855 0.4155 0.9279; 0.6340 0.6438 0.1263; 0.6186 0.6432 0.3733; 0.6379 0.6453 0.6250; 0.6166 0.6457 0.8764; 0.5697 0.9065 0.1782; 0.6861 0.9119 0.4324; 0.5702 0.9147 0.6816; 0.6974 0.9132 0.9293; 0.8721 0.1065 0.3620; 0.8857 0.1050 0.6162; 0.8573 0.1256 0.8627; 0.8228 0.3286 0.1737; 0.9363 0.3407 0.4253; 0.8201 0.3447 0.6709; 0.9322 0.3531 0.9228; 0.8812 0.6067 0.1249; 0.8688 0.6047 0.3743; 0.8890 0.6062 0.6229; 0.8686 0.6321 0.8750; 0.8231 0.8462 0.1748; 0.9358 0.8379 0.4329; 0.8215 0.8422 0.6844"}}, "run_times": ["one phase's search with PET-MAD, and its r²SCAN+rVV10 relaxations in our DFT code, 5 runs (96 atoms): 164 to 242 s each on 4 vCPUs (AMD EPYC).", "one phase's search with PET-MAD, and its r²SCAN+rVV10 relaxations in our DFT code, 5 runs (96 atoms): 207 to 295 s each on 8 vCPUs (AMD EPYC).", "r²SCAN+rVV10 single points in our DFT code with a vacancy on each distinct site, and relaxations with steps from PET-MAD, 10 runs (94 to 95 atoms): 1,352 to 2,863 s each on 8 vCPUs (AMD EPYC).", "tighter r²SCAN+rVV10 relaxations of the phases in our DFT code, 4 runs (94 atoms): 260 to 963 s each on 8 vCPUs (Intel Xeon).", "r²SCAN+rVV10 single points in our DFT code, with a search for lower electronic states and Bader charges (94 atoms): 1,115 s on 16 vCPUs (AMD EPYC).", "the phases, bands and saddle relaxed again in r²SCAN, in our DFT code, with steps from PET-MAD (94 atoms): 5,592 s on 8 vCPUs (Intel Xeon).", "tighter r²SCAN relaxations of the phases in our DFT code (94 atoms): 902 s on 8 vCPUs (Intel Xeon).", "r²SCAN single points in our DFT code, with a search for lower electronic states (94 atoms): 366 s on 16 vCPUs (AMD EPYC).", "the phases, bands and saddle relaxed again in PBEsol, in our DFT code, with steps from PET-MAD (94 atoms): 3,663 s on 8 vCPUs (Intel Xeon).", "tighter PBEsol relaxations of the phases in our DFT code (94 atoms): 841 s on 8 vCPUs (Intel Xeon).", "PBEsol single points in our DFT code, with a search for lower electronic states (94 atoms): 987 s on 16 vCPUs (Intel Xeon).", "the phases, bands and saddle relaxed again in LDA, in our DFT code, with steps from PET-MAD (94 atoms): 5,815 s on 8 vCPUs (Intel Xeon).", "tighter LDA relaxations of the phases in our DFT code (94 atoms): 666 s on 8 vCPUs (Intel Xeon).", "LDA single points in our DFT code, with a search for lower electronic states (94 atoms): 124 s on 16 vCPUs (Intel Xeon 6975P-C).", "HSE06 single points in our DFT code, with a search for lower electronic states (94 atoms): 105 s on one H200.", "r²SCAN+rVV10 single points in our DFT code, with a search for lower electronic states (94 atoms): 129 s on 16 vCPUs (Intel Xeon).", "HSE06 single points in our DFT code, with a search for lower electronic states (94 atoms): 83 s on one H100."]}